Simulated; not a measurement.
{"formula": "Ag2In2Te3Se", "space_group": "C2", "property": "lattice thermal conductivity", "of": {"temperature_K": 300}, "method": {"name": "the phonons' Boltzmann equation with three-phonon, four-phonon and isotope scattering, and wave-like tunnelling between branches, on forces from r²SCAN+rVV10", "program": "The DFT code, phono3py 4.13 and FourPhonon 1.3, with our own scripts for the force constants", "known_error": "In our test of r²SCAN near 300 K on 7 crystals with such strongly damped phonons, it was typically a factor of 1.4 from the measured value, and mostly too low."}, "notes": ["Te and Se are ordered here on sites with like surroundings, over which a real sample may mix them at random. The conductivity is the ordered model's. Scattering by disorder is left out, so the disordered alloy's may be several times lower, above all where it mixes unlike masses.", "The conductivity is a mean over directions, for the perfect lattice as it is at 0 K, whether or not that survives to this temperature.", "The force constants were fitted to the forces in 178 randomly displaced supercells, with Born charges found by perturbation theory with r²SCAN.", "The strongest bonds set the cubic forces' share, which says little of a loosely held atom.", "The carriers' medians are weighted by the heat that each mode carries, and that of the free path needn't be the product of the other two. These medians follow whichever modes still carry the heat, so more scattering can raise them.", "Branches are counted from the lowest at each wavevector.", "The phonons' mesh has 1,210 wavevectors, and a listed mode's share of the heat is that of all its equivalent wavevectors together. The modes nearest Γ also stand for the longer waves that the mesh misses, so their shares, and those of the lowest frequencies, depend on the mesh. The four-phonon rates are sampled at random, so the lifetime and share of a mode that is scattered mostly that way can be far off.", "Tunnelling between branches is in the conductivity, and is left out of the shares of the heat and of the medians.", "The grains' walls are taken to scatter every phonon. The values by axis within one grain have the bulk crystal's tunnelling.", "An element's sites are numbered in the order in which the structure lists them.", "Wavevectors q are in the reciprocal axes of the conventional cell.", "The values leave out spin–orbit coupling.", "The remaining notes are on the crystal's structure and ground state.", "r²SCAN+rVV10 puts Cu's and Ag's filled d levels too high, so such a compound's gap is typically 0.6 to 1.1 eV too narrow, and can close.", "With spin–orbit coupling a gap in r²SCAN+rVV10 is usually too narrow, so it needn't be nearer the real one than the gap without."], "caution": "Some of these results are doubtful; see the notes after them.", "values": {"conductivity_W_per_m_K": 1.1, "conductivity_by_axis_W_per_m_K": {"a": 1.1, "b": 1.0, "c": 1.1}, "principal_conductivities_W_per_m_K": [1.0, 1.1, 1.1], "isotopically_pure_conductivity_W_per_m_K": 1.1, "conductivity_in_100_nm_grains_W_per_m_K": 0.73, "conductivity_by_axis_within_one_100_nm_grain_W_per_m_K": {"a": 0.75, "b": 0.72, "c": 0.72}, "frequency_below_which_heat_is_carried_in_100_nm_grains_cm-1": {"50%": 29, "90%": 79}, "percent_of_heat_by_the_lowest_three_branches_in_100_nm_grains": 51, "lattice_thermal_diffusivity_mm2_per_s": 0.86, "isochoric_heat_capacity_MJ_per_m3_K": 1.26, "heat_carriers": {"median_free_path_nm": 46, "median_speed_km_per_s": 1.5, "median_lifetime_ps": 29, "percent_of_heat_capacity_that_carries_half_the_heat": 0.51}, "frequency_below_which_heat_is_carried_cm-1": {"50%": 18, "90%": 70}, "percent_of_heat_by_frequency_cm-1": {"0 to 10": 18, "10 to 20": 38, "20 to 30": 10, "30 to 40": 9, "40 to 50": 8, "50 to 60": 2, "60 to 70": 4, "70 to 80": 4, "80 to 90": 3, "over 90": 3}, "percent_of_heat_by_branch": {"1": 31, "2": 27, "3": 9, "4": 3, "5": 6, "6": 5, "7 to 24": 20}, "modes_that_carry_the_most_heat": [{"branch": 1, "at": "q = (1/5, 0, −1/11)", "equivalent_wavevectors": 2, "frequency_cm-1": 7, "speed_km_per_s": 1.7, "lifetime_ps": 210, "percent_of_heat": 3.0}, {"branch": 2, "at": "q = (0, 1/11, 1/11)", "equivalent_wavevectors": 4, "frequency_cm-1": 11, "speed_km_per_s": 2.0, "lifetime_ps": 85, "percent_of_heat": 2.8}, {"branch": 2, "at": "q = (1/5, 1/11, −1/11)", "equivalent_wavevectors": 4, "frequency_cm-1": 11, "speed_km_per_s": 1.9, "lifetime_ps": 91, "percent_of_heat": 2.7}, {"branch": 3, "at": "q = (1/5, 0, 0)", "equivalent_wavevectors": 2, "frequency_cm-1": 16, "speed_km_per_s": 3.0, "lifetime_ps": 56, "percent_of_heat": 2.5}, {"branch": 1, "at": "q = (0, 0, 1/11)", "equivalent_wavevectors": 2, "frequency_cm-1": 7, "speed_km_per_s": 1.6, "lifetime_ps": 180, "percent_of_heat": 2.3}, {"branch": 2, "at": "q = (0, 1/11, 0)", "equivalent_wavevectors": 2, "frequency_cm-1": 8, "speed_km_per_s": 1.7, "lifetime_ps": 160, "percent_of_heat": 2.2}, {"branch": 2, "at": "q = (1/5, 0, 0)", "equivalent_wavevectors": 2, "frequency_cm-1": 9, "speed_km_per_s": 1.6, "lifetime_ps": 150, "percent_of_heat": 2.0}, {"branch": 3, "at": "q = (1/5, 0, −1/11)", "equivalent_wavevectors": 2, "frequency_cm-1": 18, "speed_km_per_s": 3.1, "lifetime_ps": 38, "percent_of_heat": 1.9}], "heat_capacity_weighted_anharmonic_linewidth_percent_of_frequency": 6.1, "cubic_forces_at_classical_thermal_displacements_percent_of_harmonic": 24, "four_phonon_percent_of_heat_carrying_phonons_scattering": 30, "tunnelling_percent_of_conductivity": 9}, "structure": {"cell": {"a": 13.973, "b": 6.412, "c": 6.362, "beta": 116.46}, "sites": [["Ag", "4c", 0.1181, 0, 0.8545], ["In", "4c", 0.1224, 0.4795, 0.381], ["Te", "2a", 0, 0.7389, 0], ["Te", "4c", 0.2502, 0.7359, 0.7578], ["Se", "2b", 0, 0.2462, 0.5]], "relaxed_in": "r²SCAN+rVV10", "starting_structure": "a calculated one from the Open Quantum Materials Database"}, "ground_state": {"method": "r²SCAN+rVV10", "program": "dft", "energy_above_hull_meV_per_atom": 6, "magnetic_order": "none"}, "notes_on_the_results": {"notes": ["The direction of the lowest principal value lies along b.", "The conductivity would be 54% higher without four-phonon scattering, and 1% lower in the relaxation-time approximation.", "Our own correction for the longest sound waves, which phono3py's mesh samples poorly, gives 14% of the conductivity.", "Tunnelling isn't calculated again for the mean values without four-phonon scattering, with one isotope of each element and in grains, but is held at 0.09 W/(m K).", "By the fitted force constants, the lowest optical mode at Γ is 24 cm⁻¹, with 55% of its kinetic energy on Ag and 31% on Te (23% on Te2); and the lowest mode of the waves that double the cell, at the zone-boundary point q = (1, 0, 0), is 22 cm⁻¹, with 62% of its kinetic energy on Ag and 29% on Te (17% on Te1 and 13% on Te2). Under 40 cm⁻¹ the fit can be off by tens of cm⁻¹, and can hide a weak instability.", "At 300 K its phonons are strongly damped. Heat then also shifts their frequencies, which is left out, and can change the value by a third or more.", "A separate calculation of its harmonic spectrum, by frozen waves, found no imaginary mode at its own wavevectors."]}, "run_times": {"this_property": ["Drawing of randomly displaced supercells: 1 s on 4 vCPUs (AMD EPYC).", "r²SCAN+rVV10 single point, 182 runs: from 15 s (24 atoms, 16 k-points) to 94 s (40 atoms, 16 k-points) on 16 vCPUs, summing to 99 min.", "r²SCAN DFPT permittivity and Born charges with their ground state (8 atoms, 147 k-points, further k-points of its own for the field's response): 3.6 min on 16 vCPUs (AMD EPYC).", "phono3py and FourPhonon, phonon Boltzmann transport with three-phonon scattering and randomly sampled four-phonon processes, after a fit of force constants to given forces (8 atoms, 1,210 three-phonon q-points): 6.7 min on 16 vCPUs (Intel Xeon).", "Together these used 29 vCPU-hours."]}}